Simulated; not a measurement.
{"formula": "Mn2HfSe6", "space_group": "C2/m", "property": "effective masses", "method": {"name": "r²SCAN+rVV10 without spin–orbit coupling or phonons, as the bare bands' conductivity masses, averaged over each edge's carriers at 300 K", "program": "The DFT code and BoltzTraP2 26.3.1", "known_error": "We have no test on magnets, whose masses depend strongly on the functional."}, "notes": ["A carrier's mass is the harmonic mean over directions.", "The distance to the next band is the least at one k-point, among the states within 0.1 eV of the edge.", "The moments are held in their order, which a real crystal may have lost at 300 K. Another order, even of nearly the same energy, can halve or double a heavy mass.", "The remaining notes are on the crystal's structure and ground state.", "r²SCAN+rVV10 can choose the wrong magnetic order, or give one to a crystal that really has none."], "caution": "Some of these results are doubtful; see the notes after them.", "structure": {"cell": {"a": 13.764, "b": 3.631, "c": 8.472, "beta": 106.5}, "sites": [["Mn", "4i", 0.332, 0, 0.6701], ["Hf", "2a", 0, 0, 0], ["Se", "4i", 0.1503, 0, 0.521], ["Se", "4i", 0.1987, 0, 0.1457], ["Se", "4i", 0.478, 0, 0.2144]], "relaxed_in": "r²SCAN+rVV10", "starting_structure": "a calculated one from the Alexandria database"}, "values": {"electron_mass_mₑ": 2.3, "electron_masses_by_direction_mₑ": {"along b": 0.91, "at 21° from [101]": 6.2, "at 7° from [10−1]": 16}, "electron_mass_within_layers_mₑ": 1.6, "electron_density_of_states_mass_mₑ": 7.7, "effective_density_of_conduction_states_at_300_K_per_cm3": 5.4e+20, "distance_to_the_next_conduction_band_of_its_spin_eV": 0.0, "hole_mass_mₑ": 0.57, "hole_masses_by_direction_mₑ": {"normal to the ab plane": 0.48, "along a": 0.6, "along b": 0.67}, "hole_mass_within_layers_mₑ": 0.57, "hole_density_of_states_mass_mₑ": 0.59, "effective_density_of_valence_states_at_300_K_per_cm3": 1.1e+19, "distance_to_the_next_valence_band_of_its_spin_eV": 0.06}, "ground_state": {"method": "r²SCAN+rVV10", "program": "dft", "energy_above_hull_meV_per_atom": 26, "magnetic_order": "antiferromagnetic"}, "notes_on_the_results": {"notes": ["Spin–orbit coupling, which is left out, takes much of r²SCAN+rVV10's gap, so the real masses may be far from these, and even several times lighter.", "The real crystal may be a metal, without these band edges.", "The magnetic cell is twice as large as the crystal's primitive cell. That folds the bands, so the next band can be the same one, brought from another wavevector.", "The remaining notes are on the crystal's structure and ground state.", "The ground state's band edges weren't searched for again with spin–orbit coupling, so its gap with that may be too wide.", "Calculated moments can open a gap as narrow as this crystal's in one that is really a metal, as r²SCAN's do in TaSe₂, though a real gap may also be wider."]}, "run_times": {"this_property": ["r²SCAN+rVV10 single point with band energies, 7 runs (18 atoms, 300 k-points, spin-polarised): from 59 s (bands at 1 k-point) to 3.3 min (bands at 320 k-points) on 16 vCPUs (AMD EPYC), summing to 15 min.", "BoltzTraP2, band interpolation and Boltzmann transport (18 atoms, 18 bands, 814 irreducible k-points): 33 s on 4 vCPUs (AMD EPYC).", "Together these used 4.1 vCPU-hours."]}}